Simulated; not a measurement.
{"material": "amorphous SiO₂/largely crystalline HfO₂ with an oxide layer of 50% Lu and 50% Tl", "family": "dipole layers between amorphous silica and largely crystalline hafnia", "design": {"dopant": "Tl", "codopant": "Lu", "share": 50}, "added_cations_1e14_per_cm2": {"Lu": 3.63, "Tl": 3.63}, "method": "Learned potentials made this structure. NEP89 quenched the two films, and PET-MAD relaxed them, and then, with every mass set to 25 u, melted the middle of the stack at 5000 K, held it at 3200 K for 4.5 ps, cooled it to 1400 K in 9 ps and then to 100 K, and relaxed it. r²SCAN at 500 eV (PAW, Γ point, dipole correction) then relaxed it for up to 12 steps, towards 0.12 eV/Å. Atoms tagged 0 stayed where the potentials put them, and those tagged 2 moved as one body. The undoped stacks' and crystalline oxides' values were calculated beforehand in the DFT code, with the same PAW files. A threshold shift is the vacuum step of a blank, which is the same stack with a layer of HfO₂, less this stack's.", "check_against_measurements": "This method missed its check: for six elements, differences between mean shifts were 0.32 V off, where 0.25 was allowed and predicting no change gives 0.44. That supports a large change's direction, and not its size. The other quantities are unchecked. No measured shift was compared for Lu. No measured shift was compared for Tl.", "limits": "There is no silicon channel, gate metal or fixed charge, and the layer was put at the interface by hand. The potentials have no explicit long-range electrostatics. PET-MAD's energies favour large dipoles more than r²SCAN's do, so it probably exaggerates differences between layers. The slab's free faces can set its gap. The melt's height is fixed by an assumed volume for each oxide, which the added thickness mostly repeats.", "note": "This is one small glass. Its step scatters from glass to glass by 0.6 to 1.2 V, depending on the layer, so only the mean of many is a prediction. A state's shares are as the DFT code divides it among the atoms, and another division would give other shares.", "zero_of_the_shifts": "The blank only adds HfO₂ to HfO₂, which should shift nothing, yet its vacuum step lies 0.26 ± 0.05 V from that of the stack with no layer, for an unknown cause. So the zero of these shifts is unsure by about that much, and those from the blank were mostly more negative than the measured ones.", "threshold_shift_of_all_cells_V": {"mean": -0.734, "standard_error": 0.084, "cells": 125, "mean_from_the_stack_with_no_layer": -0.454}, "r2SCAN": {"vacuum_step_hafnia_less_silica_eV": -0.975, "slab_gap_eV": 3.9, "highest_filled_state_shares": {"Si": 0.0, "O": 0.72, "Hf": 0.04, "Tl": 0.22, "Lu": 0.03}, "lowest_empty_state_shares": {"Si": 0.0, "O": 0.42, "Hf": 0.57, "Tl": 0.01, "Lu": 0.01}, "threshold_shift_V": -0.569, "largest_force_left_eV_per_angstrom": 0.179, "dopants": {"Lu": {"effective_coordination_number": 4.36, "oxygen_bond_angstrom": 2.139, "share_of_its_oxygens_on_Si": 0.31, "share_of_its_oxygens_on_Hf": 0.69}, "Tl": {"effective_coordination_number": 3.7, "oxygen_bond_angstrom": 2.717, "share_of_its_oxygens_on_Si": 0.44, "share_of_its_oxygens_on_Hf": 0.61}}, "Si_O_Si_bridges": 44, "oxygens_on_one_Si": 8, "O_O_bonds": 0}, "structure_from_the_learned_potentials": {"cell_angstrom": [10.5, 10.5, 29.0], "elements": "Si O Si Si Si O O O O Si O O Si O O O O O Si O O Si O O Si Si O Si O Si O O O O Si O O Si O Si O O O Si Si O Si Si Si O Si O O O Si O O O O O O O O Si O O O O O Si O O Hf O Hf O O O O O O Hf O O O Hf Hf O Hf O O Hf Hf Hf O O Hf O Hf O O Hf Hf Hf O Hf O O O Hf O O Hf Hf Hf O O O O O O Hf O O Hf O O O O O O O O O O Hf O O Hf Hf O O O O O Tl Lu Tl Tl O O O O O Lu Lu Lu O O Tl", "tags": "0000100111000100000111001101100111011011100001101100001110011011110010002212121222122121222221112111211221222211221221211221112222211111121111111111111111111111", "positions_angstrom": [[8.664, 9.329, 6.243], [10.185, 8.838, 6.182], [7.684, 6.596, 6.096], [7.259, 2.282, 8.522], [8.786, 8.59, 11.156], [2.057, 10.131, 6.164], [5.978, 1.662, 7.728], [2.858, 6.764, 11.915], [5.303, 7.617, 11.715], [2.73, 2.365, 9.124], [9.453, 3.037, 5.249], [3.985, 9.291, 7.639], [4.941, 5.082, 6.269], [10.49, 0.131, 9.457], [10.035, 4.465, 7.498], [1.264, 8.725, 8.228], [8.048, 9.364, 7.763], [1.68, 3.224, 8.295], [7.469, 8.053, 8.562], [3.531, 9.226, 12.644], [3.668, 7.296, 9.56], [6.596, 0.811, 13.467], [6.226, 5.941, 5.753], [8.746, 0.332, 5.632], [5.162, 4.344, 9.208], [4.194, 6.65, 10.966], [8.416, 2.32, 7.406], [9.309, 0.869, 10.335], [4.138, 3.123, 9.328], [5.539, 1.998, 6.182], [4.389, 0.881, 5.912], [9.669, 6.519, 14.813], [10.017, 8.115, 10.175], [7.89, 1.332, 9.667], [3.386, 0.126, 6.953], [2.01, 2.332, 10.598], [0.523, 4.577, 10.011], [2.026, 5.938, 6.116], [8.921, 10.215, 11.416], [4.916, 9.236, 11.751], [6.682, 3.688, 9.176], [6.88, 1.986, 5.259], [7.811, 8.13, 5.494], [4.512, 8.522, 8.94], [0.859, 4.606, 8.412], [9.91, 2.251, 10.909], [0.703, 3.261, 11.04], [1.22, 8.806, 6.606], [2.242, 8.268, 12.272], [4.936, 5.252, 10.568], [9.922, 4.499, 5.869], [8.8, 5.603, 5.474], [1.813, 5.718, 7.717], [5.887, 7.891, 8.422], [0.582, 7.388, 14.894], [0.67, 3.813, 12.523], [6.015, 10.223, 12.379], [4.932, 5.23, 7.872], [3.539, 5.602, 5.651], [1.687, 9.045, 10.938], [7.873, 0.219, 14.307], [0.9, 5.006, 5.353], [4.686, 9.602, 10.177], [0.661, 9.139, 9.669], [7.572, 8.246, 10.142], [8.574, 7.811, 12.496], [4.967, 3.49, 5.958], [1.839, 7.519, 5.863], [1.171, 8.099, 13.495], [8.409, 1.913, 5.835], [7.998, 6.759, 7.71], [3.024, 1.074, 8.197], [6.357, 5.262, 22.225], [7.469, 3.512, 21.935], [7.919, 7.193, 19.454], [10.19, 0.009, 21.737], [6.728, 8.471, 15.503], [7.799, 1.762, 23.749], [7.515, 1.497, 16.902], [4.99, 1.759, 23.701], [10.189, 3.504, 21.733], [3.693, 0.009, 23.324], [2.282, 3.425, 18.388], [2.221, 0.008, 21.932], [7.47, 0.014, 21.935], [6.629, 10.353, 16.047], [1.105, 1.759, 22.214], [6.955, 4.194, 17.059], [1.107, 8.759, 22.217], [2.548, 8.76, 23.746], [2.548, 1.762, 23.74], [8.945, 3.509, 23.322], [1.107, 5.258, 22.215], [0.195, 3.574, 19.293], [7.232, 6.616, 17.702], [9.032, 3.885, 15.398], [6.358, 8.763, 22.223], [4.711, 7.3, 18.508], [3.116, 7.138, 19.671], [9.039, 9.03, 18.812], [4.941, 0.012, 21.741], [5.542, 5.44, 18.288], [2.244, 4.913, 16.915], [8.944, 0.011, 23.324], [7.801, 5.26, 23.751], [5.257, 10.225, 19.47], [10.242, 1.76, 23.693], [4.991, 5.26, 23.7], [2.219, 7.009, 21.933], [6.354, 1.762, 22.224], [6.734, 8.872, 20.097], [3.793, 1.217, 19.506], [3.693, 7.008, 23.325], [3.691, 3.509, 23.324], [2.092, 0.058, 19.608], [10.188, 7.008, 21.733], [4.991, 8.759, 23.696], [1.957, 6.929, 18.048], [2.548, 5.259, 23.746], [1.248, 10.212, 17.917], [5.391, 3.367, 18.891], [8.947, 7.009, 23.325], [7.801, 8.765, 23.75], [1.211, 1.825, 20.158], [3.649, 3.278, 19.835], [9.225, 1.885, 19.141], [4.94, 7.009, 21.74], [10.243, 5.257, 23.69], [4.94, 3.509, 21.741], [2.22, 3.511, 21.928], [10.243, 8.754, 23.693], [8.703, 4.24, 18.887], [1.165, 8.703, 20.076], [3.607, 9.154, 19.868], [5.328, 10.189, 17.541], [0.354, 8.315, 18.109], [1.042, 5.099, 20.183], [7.469, 7.013, 21.94], [7.384, 2.672, 18.512], [8.83, 5.204, 17.125], [6.854, 2.335, 13.055], [1.586, 6.159, 15.27], [6.673, 5.656, 20.073], [0.215, 4.483, 17.401], [3.851, 5.268, 19.754], [7.756, 4.4, 11.789], [8.67, 0.134, 20.032], [3.01, 1.414, 16.162], [4.153, 7.88, 16.128], [1.95, 3.538, 15.506], [0.352, 8.485, 16.045], [6.676, 1.262, 19.931], [4.194, 5.166, 16.795], [9.627, 6.682, 18.403], [0.382, 4.414, 14.469], [7.033, 3.43, 15.017], [7.659, 7.142, 14.203], [6.85, 5.248, 14.108], [5.495, 0.847, 14.734], [10.122, 0.644, 15.253]]}, "structure_after_r2SCAN": {"cell_angstrom": [10.5, 10.5, 29.0], "elements": "Si O Si Si Si O O O O Si O O Si O O O O O Si O O Si O O Si Si O Si O Si O O O O Si O O Si O Si O O O Si Si O Si Si Si O Si O O O Si O O O O O O O O Si O O O O O Si O O Hf O Hf O O O O O O Hf O O O Hf Hf O Hf O O Hf Hf Hf O O Hf O Hf O O Hf Hf Hf O Hf O O O Hf O O Hf Hf Hf O O O O O O Hf O O Hf O O O O O O O O O O Hf O O Hf Hf O O O O O Tl Lu Tl Tl O O O O O Lu Lu Lu O O Tl", "tags": "0000100111000100000111001101100111011011100001101100001110011011110010002212121222122121222221112111211221222211221221211221112222211111121111111111111111111111", "positions_angstrom": [[8.664, 9.329, 6.243], [10.185, 8.838, 6.182], [7.684, 6.596, 6.096], [7.259, 2.282, 8.522], [8.826, 8.534, 11.148], [2.057, 10.131, 6.164], [5.978, 1.662, 7.728], [2.964, 6.695, 11.869], [5.368, 7.659, 11.661], [2.747, 2.367, 9.109], [9.453, 3.037, 5.249], [3.985, 9.291, 7.639], [4.941, 5.082, 6.269], [10.501, 0.104, 9.465], [10.035, 4.465, 7.498], [1.264, 8.725, 8.228], [8.048, 9.364, 7.763], [1.68, 3.224, 8.295], [7.469, 8.053, 8.562], [3.551, 9.189, 12.624], [3.699, 7.276, 9.541], [6.742, 0.898, 13.382], [6.226, 5.941, 5.753], [8.746, 0.332, 5.632], [5.192, 4.342, 9.2], [4.294, 6.649, 10.934], [8.416, 2.32, 7.406], [9.298, 0.833, 10.32], [4.145, 3.141, 9.322], [5.539, 1.998, 6.182], [4.389, 0.881, 5.912], [10.082, 6.152, 14.852], [10.045, 8.077, 10.152], [7.884, 1.302, 9.645], [3.386, 0.126, 6.953], [2.025, 2.276, 10.564], [0.512, 4.548, 10.002], [2.026, 5.938, 6.116], [8.904, 10.163, 11.381], [4.941, 9.263, 11.739], [6.709, 3.693, 9.152], [6.88, 1.986, 5.259], [7.811, 8.13, 5.494], [4.512, 8.522, 8.94], [0.859, 4.606, 8.412], [9.911, 2.221, 10.872], [0.72, 3.201, 10.983], [1.22, 8.806, 6.606], [2.314, 8.175, 12.212], [5.039, 5.259, 10.55], [9.922, 4.499, 5.869], [8.8, 5.603, 5.474], [1.813, 5.718, 7.717], [5.887, 7.891, 8.422], [0.996, 7.045, 14.818], [0.784, 3.735, 12.458], [5.95, 10.32, 12.406], [4.932, 5.23, 7.872], [3.539, 5.602, 5.651], [1.728, 8.986, 10.915], [8.014, 0.183, 14.105], [0.9, 5.006, 5.353], [4.69, 9.619, 10.162], [0.679, 9.117, 9.673], [7.606, 8.177, 10.144], [8.72, 7.726, 12.488], [4.967, 3.49, 5.958], [1.839, 7.519, 5.863], [1.272, 7.874, 13.41], [8.409, 1.913, 5.835], [7.998, 6.759, 7.71], [3.024, 1.074, 8.197], [7.018, 4.836, 22.004], [8.13, 3.086, 21.714], [8.522, 6.802, 19.19], [10.852, -0.417, 21.516], [7.192, 8.417, 15.549], [8.461, 1.337, 23.528], [8.149, 0.907, 17.053], [5.652, 1.333, 23.48], [10.85, 3.079, 21.512], [4.354, -0.417, 23.103], [2.892, 3.064, 18.093], [2.882, -0.418, 21.711], [8.132, -0.412, 21.715], [6.951, 10.295, 15.935], [1.767, 1.333, 21.993], [7.51, 3.738, 16.974], [1.768, 8.333, 21.996], [3.21, 8.334, 23.526], [3.209, 1.336, 23.519], [9.606, 3.083, 23.101], [1.768, 4.832, 21.994], [0.837, 3.161, 19.003], [7.798, 6.206, 17.439], [9.245, 3.555, 15.123], [7.019, 8.337, 22.002], [5.276, 6.864, 18.223], [3.72, 6.736, 19.452], [9.729, 8.569, 18.756], [5.602, -0.414, 21.52], [6.094, 5.006, 18.114], [2.903, 4.492, 16.604], [9.606, -0.415, 23.103], [8.463, 4.834, 23.53], [5.868, 9.876, 19.269], [10.904, 1.334, 23.473], [5.653, 4.834, 23.479], [2.881, 6.583, 21.712], [7.016, 1.336, 22.004], [7.341, 8.481, 19.837], [4.426, 0.842, 19.435], [4.355, 6.582, 23.104], [4.352, 3.083, 23.103], [2.752, -0.356, 19.416], [10.849, 6.582, 21.512], [5.652, 8.333, 23.476], [2.57, 6.472, 17.825], [3.209, 4.833, 23.525], [1.892, 9.782, 17.758], [5.947, 2.946, 18.743], [9.608, 6.583, 23.104], [8.462, 8.339, 23.53], [1.917, 1.463, 19.925], [4.154, 2.875, 19.649], [9.888, 1.534, 19.02], [5.601, 6.584, 21.52], [10.904, 4.831, 23.469], [5.601, 3.083, 21.521], [2.881, 3.085, 21.708], [10.904, 8.328, 23.472], [9.364, 3.865, 18.69], [1.872, 8.241, 19.878], [4.282, 8.738, 19.659], [5.606, 9.957, 17.342], [0.991, 7.881, 17.956], [1.709, 4.638, 19.948], [8.13, 6.587, 21.72], [7.98, 2.346, 18.47], [9.36, 4.795, 16.899], [7.023, 2.392, 12.89], [2.06, 5.836, 15.05], [7.314, 5.224, 19.827], [0.769, 4.025, 16.998], [4.47, 4.87, 19.566], [7.986, 4.613, 11.671], [9.297, -0.25, 19.824], [3.213, 0.812, 15.43], [4.693, 7.574, 15.939], [2.55, 3.185, 15.167], [0.844, 8.134, 15.963], [7.302, 0.89, 19.807], [4.876, 4.645, 16.473], [10.214, 6.262, 18.139], [0.76, 4.074, 14.456], [7.039, 3.486, 14.836], [8.144, 7.062, 14.33], [7.085, 5.345, 14.044], [5.831, 1.124, 14.788], [10.126, 0.94, 15.349]]}, "run_times": ["melt and quench of 2 cells with the learned potential PET-MAD, 64 runs (160 atoms): 1,968 to 5,215 s each on 4 vCPUs (AMD EPYC, Intel Xeon).", "r²SCAN relaxation, 125 runs (160 atoms): 128 to 1,288 s each on 16 vCPUs (AMD EPYC, Intel Xeon).", "HSE06 single point, 4 runs (160 atoms): 514 to 918 s each on 16 vCPUs (AMD EPYC, Intel Xeon)."]}